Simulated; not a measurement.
{"material": "A free film of monoclinic (P2₁/c) ZrO2 with (111) faces, 6 layers of cations thick, at its crystal's own lattice, bare, doped with 1 × (1 Ti for Zr) in the cell", "series": ["A free film of ZrO2, 6 layers of cations thick, with 4 in each, at its crystal's own lattice, doped with 1 × (1 Ti for Zr) in the cell. What changes is the phase and its face.", "A free film of a compound in the phase monoclinic (P2₁/c) with (111) faces, 6 layers of cations thick, at its crystal's own lattice, bare, doped with 1 × (1 Ti for the host's cation) in the cell. What changes is the compound.", "A free film of monoclinic (P2₁/c) ZrO2 with (111) faces, 6 layers of cations thick, at its crystal's own lattice, bare, doped with 1 × (a dopant's neutral group) in the cell. What changes is the dopant."], "method": "Plane-wave PAW DFT in VASP 6.6.1, with static nuclei and a 600 eV cutoff, on a neutral periodic film of Zr23TiO48 with 14 Å of vacuum and a dipole correction. It was cut from the crystal's r²SCAN+rVV10 structure (indexed on a cell of 5.130, 5.234 and 5.291 Å at 90.0°, 99.1° and 90.0°), with a face of 7.328 × 7.442 Å at 115.0°. Energies are on a 1×2 k-mesh that is shifted off Γ. Levels are on a 2×2 one with Γ, which can miss a band's edge, and so are HSE06's energies, as differences from r²SCAN+rVV10's. One-shot HSE06 is HSE06's energy and levels on r²SCAN+rVV10's orbitals, without self-consistency. There is no vibrational energy, substrate or electrode. The cell has 24 cation sites, 4 in each layer, so the dopants aren't dilute. At each depth the learned potential PET-MAD, with an electrostatic term of ours, searched their sites and surroundings, from the undoped film's r²SCAN+rVV10 structure. The dopants stay in the named layers of cations, or for an anion beside them, and anything that only balances their charge may lie about a layer further. The middle is only 2 layers under a face's, so it isn't the bulk. It is both central layers, which dopants may share, so the sign of the vacuum's step there can depend on which the search took. r²SCAN+rVV10 relaxed the lowest few, with every atom free and steps from PET-MAD, and the other functionals' values are single points on the lowest that keeps the phase, or failing that the lowest. For the solution energy the undoped film takes up 1 cation of rutile TiO2 and gives off 1 cation of monoclinic ZrO2. By our own mark, a doped film keeps its phase if the bonds of the half of its cations that lie furthest from the dopants are, as vectors, within 0.16 Å of the undoped film's on average.", "known_errors": ["r²SCAN+rVV10's segregation energies, against 4 estimated from annealed surfaces (Y in ZrO2 and Al2O3, Ca in MgO and Mg in Al2O3): 143% off on average (our mark is 50%), and 3 are too large in size; 4 of 4 have the right sign. This missed our marks. Their trends across dopants, and the solution energies, are unchecked.", "The crystals' ionisation energies in HSE06, one-shot or self-consistent, against 9 from photoemission on oxides and GaN: 7% off on average (our mark is 10%), and 3 are too large in size; the changes between them are 71% off (mark 50%), and 24 of 27 go the right way. This missed our marks.", "A search with twice the effort, from another seed, found a lower form, by over 0.05 eV a cell, in 3 of 35 of the dopants' depths that keep their phase. The largest gain was 1.05 eV a cell, or 70% of their mean solution energy.", "In PBEsol, Quantum ESPRESSO's energies for each area differ from VASP's by 1.1% on average, in 82 of our bare films.", "On average over the 319 of our bare ZrO2 films that had both, one-shot HSE06 differs from self-consistent HSE06 by 0.2% in the energy for each area, +0.05 eV (+0.6%) in the ionisation energy and +0.12 eV (+2.4%) in the gap.", "A dopant's own empty level may be further off. One-shot gaps are wider than self-consistent ones by 10% in TiO2, 32% in CeO2, and within 5% of them in our other compounds that had both.", "A doped film often has several nearly tied forms, and which is lowest can change the vacuum's step by 1 eV, or as much as its whole size."], "thickness_at_the_crystal's_density_nm": 1.7, "segregation_energy_eV_per_Ti": {"about": "The film's energy with the dopants there, over that with them in its middle.", "in the top layer": {"r²SCAN+rVV10": -0.26, "r²SCAN": -0.28, "PBEsol": -0.333, "LDA": -0.318, "one-shot HSE06": -0.395, "methods_agree_on_the_sign": "yes"}, "in the second layer": {"r²SCAN+rVV10": -0.156, "r²SCAN": -0.161, "PBEsol": -0.143, "LDA": -0.149, "one-shot HSE06": -0.188, "methods_agree_on_the_sign": "yes"}}, "about_the_edges": "Against the vacuum beside each face. The film's own edges are its last filled and first empty levels, wherever in the film they lie.", "the_undoped_film's_own_edges_eV": {"r²SCAN+rVV10": {"top": {"ionisation_energy": 7.12, "electron_affinity": 2.96}, "bottom": {"ionisation_energy": 7.12, "electron_affinity": 2.96}, "gap": 4.16}, "one-shot HSE06": {"top": {"ionisation_energy": 7.86, "electron_affinity": 2.52}, "bottom": {"ionisation_energy": 7.87, "electron_affinity": 2.52}, "gap": 5.35}}, "about_the_sites": "Coordinations are Hoppe's effective ones, with their weighted bond lengths, and charges are Bader's.", "with_the_dopants": {"in the top layer": {"search": "PET-MAD relaxed 177 starts, of which 0 left the phase, and r²SCAN+rVV10 relaxed 3. Of PET-MAD's starts, 3 came from the forms that like dopants or hosts take. The others ended +0.08 and +0.10 eV from this one.", "r²SCAN+rVV10_change_in_the_bonds_far_from_them_A": 0.01, "that_change_in_each_layer_from_the_top_A": [0.21, 0.06, 0.02, 0.01, 0.0, 0.0], "solution_energy_eV_per_Ti": {"r²SCAN+rVV10": 0.093, "r²SCAN": 0.078, "PBEsol": -0.032, "LDA": 0.01, "one-shot HSE06": 0.023, "methods_agree_on_the_sign": "no"}, "change_from_the_undoped_film_in_the_top's_vacuum_over_the_bottom's_eV": {"r²SCAN+rVV10": 0.3, "r²SCAN": 0.31, "PBEsol": 0.28, "LDA": 0.28}, "the_film's_own_edges_eV": {"r²SCAN+rVV10": {"top": {"ionisation_energy": 7.42, "electron_affinity": 3.64}, "bottom": {"ionisation_energy": 7.12, "electron_affinity": 3.34}, "gap": 3.78}, "one-shot HSE06": {"top": {"ionisation_energy": 8.17, "electron_affinity": 2.74}, "bottom": {"ionisation_energy": 7.87, "electron_affinity": 2.44}, "gap": 5.43}}, "r²SCAN+rVV10_sites": [{"what": "Ti", "depth_under_the_top_layer_A": 0.07, "coordination": 3.8, "bond_A": 1.857, "bader_charge_e": 2.25}]}, "in the second layer": {"search": "PET-MAD relaxed 175 starts, of which 0 left the phase, and r²SCAN+rVV10 relaxed 3. Of PET-MAD's starts, 1 came from the forms that like dopants or hosts take. The others ended +0.08 and +0.28 eV from this one.", "r²SCAN+rVV10_change_in_the_bonds_far_from_them_A": 0.01, "that_change_in_each_layer_from_the_top_A": [0.07, 0.1, 0.04, 0.02, 0.01, 0.0], "solution_energy_eV_per_Ti": {"r²SCAN+rVV10": 0.196, "r²SCAN": 0.196, "PBEsol": 0.159, "LDA": 0.178, "one-shot HSE06": 0.23, "methods_agree_on_the_sign": "yes"}, "change_from_the_undoped_film_in_the_top's_vacuum_over_the_bottom's_eV": {"r²SCAN+rVV10": 0.13, "r²SCAN": 0.13, "PBEsol": 0.12, "LDA": 0.12}, "the_film's_own_edges_eV": {"r²SCAN+rVV10": {"top": {"ionisation_energy": 7.11, "electron_affinity": 3.68}, "bottom": {"ionisation_energy": 6.98, "electron_affinity": 3.55}, "gap": 3.43}, "one-shot HSE06": {"top": {"ionisation_energy": 7.86, "electron_affinity": 2.74}, "bottom": {"ionisation_energy": 7.73, "electron_affinity": 2.61}, "gap": 5.12}}, "r²SCAN+rVV10_sites": [{"what": "Ti", "depth_under_the_top_layer_A": 3.07, "coordination": 5.3, "bond_A": 1.973, "bader_charge_e": 2.34}]}, "in the middle": {"search": "PET-MAD relaxed 178 starts, of which 0 left the phase, and r²SCAN+rVV10 relaxed 2. Of PET-MAD's starts, 4 came from the forms that like dopants or hosts take. The others ended +0.05 eV from this one.", "r²SCAN+rVV10_change_in_the_bonds_far_from_them_A": 0.01, "that_change_in_each_layer_from_the_top_A": [0.01, 0.01, 0.03, 0.08, 0.04, 0.01], "solution_energy_eV_per_Ti": {"r²SCAN+rVV10": 0.352, "r²SCAN": 0.357, "PBEsol": 0.302, "LDA": 0.327, "one-shot HSE06": 0.418, "methods_agree_on_the_sign": "yes"}, "change_from_the_undoped_film_in_the_top's_vacuum_over_the_bottom's_eV": {"r²SCAN+rVV10": 0.2, "r²SCAN": 0.2, "PBEsol": 0.18, "LDA": 0.19}, "the_film's_own_edges_eV": {"r²SCAN+rVV10": {"top": {"ionisation_energy": 7.11, "electron_affinity": 3.86}, "bottom": {"ionisation_energy": 6.91, "electron_affinity": 3.66}, "gap": 3.26}, "one-shot HSE06": {"top": {"ionisation_energy": 7.86, "electron_affinity": 2.9}, "bottom": {"ionisation_energy": 7.66, "electron_affinity": 2.7}, "gap": 4.96}}, "r²SCAN+rVV10_sites": [{"what": "Ti", "depth_under_the_top_layer_A": 8.71, "coordination": 5.7, "bond_A": 2.006, "bader_charge_e": 2.34}]}}, "r²SCAN+rVV10_structure_with_the_dopants_in_the_top_layer": {"cell_A": [[7.328, 0.0, 0.0], [-3.15, 6.743, 0.0], [0.0, 0.0, 30.4]], "fractional_positions": {"O": "0.9727 0.5956 0.7698; 0.6188 0.1711 0.7583; 0.6060 0.6911 0.7583; 0.1891 0.3460 0.7560; 0.8311 0.0185 0.7157; 0.2218 0.8880 0.7150; 0.7515 0.5015 0.7005; 0.3892 0.6186 0.6925; 0.3450 0.2631 0.6797; 0.9862 0.3538 0.6705; 0.5416 0.0040 0.6651; 0.9406 0.8374 0.6573; 0.1750 0.6785 0.6223; 0.5737 0.5181 0.6162; 0.1237 0.1653 0.6102; 0.7827 0.2707 0.6004; 0.6925 0.9028 0.5871; 0.3514 0.0122 0.5785; 0.8979 0.6605 0.5692; 0.2964 0.4998 0.5634; 0.5376 0.3333 0.5294; 0.9375 0.1706 0.5235; 0.4872 0.8254 0.5162; 0.1454 0.9308 0.5071; 0.0554 0.5609 0.4930; 0.7135 0.6674 0.4839; 0.2623 0.3179 0.4765; 0.6634 0.1600 0.4706; 0.9021 0.9911 0.4362; 0.3021 0.8336 0.4309; 0.8500 0.4826 0.4217; 0.5038 0.5884 0.4138; 0.4231 0.2245 0.3990; 0.0776 0.3268 0.3903; 0.6242 0.9711 0.3836; 0.0273 0.8175 0.3772; 0.2596 0.6524 0.3423; 0.6650 0.5045 0.3362; 0.2145 0.1426 0.3289; 0.8552 0.2396 0.3222; 0.8066 0.8842 0.3051; 0.4435 0.9855 0.3002; 0.9802 0.6082 0.2846; 0.3811 0.4777 0.2833; 0.6066 0.3045 0.2473; 0.0334 0.1797 0.2413; 0.5863 0.8023 0.2390; 0.2301 0.9033 0.2302", "Zr": "0.9039 0.3422 0.7387; 0.5104 0.9025 0.7299; 0.9069 0.7714 0.7297; 0.2620 0.9932 0.6483; 0.8279 0.0584 0.6434; 0.2854 0.4600 0.6353; 0.8503 0.5284 0.6339; 0.6216 0.6472 0.5517; 0.1853 0.7200 0.5497; 0.6520 0.1174 0.5443; 0.2155 0.1871 0.5415; 0.9854 0.3043 0.4584; 0.5488 0.3757 0.4559; 0.0151 0.7739 0.4505; 0.5796 0.8463 0.4484; 0.3494 0.9646 0.3663; 0.9098 0.0313 0.3627; 0.3737 0.4358 0.3569; 0.9415 0.5052 0.3531; 0.6983 0.6087 0.2720; 0.2911 0.7195 0.2696; 0.7575 0.0959 0.2633; 0.2931 0.1557 0.2615", "Ti": "0.4247 0.4406 0.7296"}}, "run_times": ["a crystal's r²SCAN+rVV10 relaxation in VASP, with steps from PET-MAD (12 atoms): 274 s on 16 vCPUs (AMD EPYC).", "a search of the faces with the learned potential PET-MAD, 2 runs (72 atoms): 223 to 258 s each on 16 vCPUs (AMD EPYC, Intel Xeon).", "a film's r²SCAN+rVV10 relaxation in VASP, with steps from PET-MAD, 9 runs (72 atoms): 792 to 2,695 s each on 16 vCPUs (AMD EPYC, Intel Xeon).", "a search of the dopants' sites with the learned potential PET-MAD, 6 runs (72 atoms): 97 to 223 s each on 32 vCPUs (AMD EPYC, Intel Xeon).", "a search of the dopants' sites with the learned potential PET-MAD, 3 runs (72 atoms): 29 to 87 s each on 8 vCPUs (AMD EPYC).", "a film's single points in VASP, in r²SCAN+rVV10, r²SCAN, PBEsol and the LDA, with Bader's charges by critic2, 4 runs (72 atoms): 1,786 to 2,671 s each on 16 vCPUs (Intel Xeon).", "a film's one-shot HSE06 single point in VASP, after one in r²SCAN+rVV10, 4 runs (72 atoms): 1,483 to 2,364 s each on 32 vCPUs (AMD EPYC, Intel Xeon).", "a crystal's single points in VASP, in r²SCAN+rVV10, r²SCAN, PBEsol and the LDA, with Bader's charges by critic2, 2 runs (6 to 12 atoms): 170 to 274 s each on 8 vCPUs (AMD EPYC).", "a crystal's one-shot HSE06 single point in VASP, after one in r²SCAN+rVV10, 3 runs (6 to 12 atoms): 165 to 206 s each on 8 vCPUs (AMD EPYC, Intel Xeon).", "a crystal's r²SCAN+rVV10 relaxation in VASP, with steps from PET-MAD (6 atoms): 218 s on 8 vCPUs (AMD EPYC).", "a crystal's single points in VASP, in r²SCAN+rVV10, r²SCAN, PBEsol and the LDA, with Bader's charges by critic2 (12 atoms): 179 s on 16 vCPUs (AMD EPYC)."]}